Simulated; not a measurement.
{"material": "amorphous Zr₀.₆Nb₀.₄O₂.₂ on 4H-SiC", "family": "amorphous insulators on GaN and silicon carbide", "design": {"channel": "4H-SiC", "host": "Zr", "guest": "Nb", "share": 0.4, "nitrogen": 0}, "what": "one periodic stack of amorphous Zr₀.₆Nb₀.₄O₂.₂ and 4H-SiC(0001), with two interfaces", "formula": "Nb12Zr18C120H24O78Si120", "method": "Quenched from the melt with the learned potential PET-MAD, and partly relaxed in r²SCAN with the channel's inner planes held. The barriers use this stack's line-up, HSE06 edges for the channel, and dielectric-dependent PBE0 edges for the vibrating glass. The channel is two mirrored halves, whose backs are capped with hydrogen and face each other across a gap.", "check_against_measurements": {"summary": "Barriers for holes were compared with 18 photoemission values from three groups, mostly of simple oxides on GaN. A change of insulator within one group's values was 0.63 eV off, against 1.03 eV for predicting no change, but among the metal oxides alone it was hardly better than predicting no change. Barriers for electrons failed the same check (1.6 eV off, no better than no change), and oxynitrides, the interface's own dipole and the other properties are unchecked.", "properties": {"barrier for holes": {"bar": "missed, with an error in a change of 0.63 eV, where 0.5 was allowed and predicting no change gives 1.03", "least_change_taken_as_resolved": "0.65 eV"}}, "failed": {"barrier for electrons": "an error in a change of 1.63 eV, against a bar of 0.50 and 1.60 for predicting no change"}}, "known_limit": "Against 12 measured cases on GaN and SiC, ten of this method's conduction edges were within about 0.8 eV, as often high as low. MgO's was about 3 eV too low, and that of an oxide of Al and Ti 1.5 eV too high. So a change in the barrier for electrons between insulators was no better than predicting none.", "caveats": ["By our own rule, a cell is partly crystallised if its cations' strongest Bragg peak is over half a perfect crystal's. Glassy ones have 0.15 to 0.4 of it, and some lie between.", "The hybrid's gaps of these glasses can miss those of real films by about 2 eV either way. Silica's is 9.9 eV against a measured 8.9 (Afanas'ev and Stesmans, 2000), and MgO's barriers on GaN are 2.3 eV for holes and 0.1 for electrons, against a measured 1.2 and 2.8 (Supardan and colleagues, 2019)."], "quench_ps": 14.1, "partly_crystallised": false, "strongest_bragg_peak_of_the_cations": 0.298, "barriers_ev": {"electrons": -0.066, "holes": 2.179}, "r2scan_gap_at_one_k_point_ev": 1.963, "largest_force_left_ev_angstrom": 0.074, "structure_from_learned_potential": {"lattice_angstrom": [[9.228, 5.328, 0.0], [-9.228, 5.328, 0.0], [0.0, 0.0, 44.478]], "sites_fractional": [["Si", 0.0005, 0.5014, 0.6152], ["Si", 0.1691, 0.8328, 0.6154], ["Si", 0.001, 0.0005, 0.6165], ["Si", 0.1666, 0.3292, 0.6164], ["Si", 0.3304, 0.6642, 0.6162], ["Si", 0.3323, 0.1661, 0.617], ["Si", 0.4985, 0.5005, 0.6162], ["Si", 0.6678, 0.8357, 0.6153], ["Si", 0.5004, 0.0025, 0.6185], ["Si", 0.6695, 0.3343, 0.6168], ["Si", 0.8335, 0.6643, 0.6145], ["Si", 0.8292, 0.1643, 0.6192], ["C", 0.1668, 0.6664, 0.6013], ["C", 0.3349, 0.0007, 0.6026], ["C", 0.1669, 0.1655, 0.6015], ["C", 0.3317, 0.4982, 0.6018], ["C", 0.4983, 0.8342, 0.6032], ["C", 0.5014, 0.3338, 0.6033], ["C", 0.6665, 0.6665, 0.6016], ["C", 0.8347, 0.0023, 0.6025], ["C", 0.6659, 0.1666, 0.6029], ["C", 0.8331, 0.4985, 0.601], ["C", 0.001, 0.8329, 0.6024], ["C", 0.9988, 0.3311, 0.6037], ["Si", 0.1668, 0.6666, 0.5593], ["Si", 0.334, 0.0004, 0.56], ["Si", 0.1667, 0.1666, 0.5596], ["Si", 0.3329, 0.4995, 0.5596], ["Si", 0.4995, 0.8339, 0.5602], ["Si", 0.5002, 0.3333, 0.5602], ["Si", 0.6664, 0.6665, 0.5594], ["Si", 0.8338, 0.0011, 0.56], ["Si", 0.6664, 0.1664, 0.5603], ["Si", 0.8329, 0.4993, 0.5591], ["Si", 0.0003, 0.8335, 0.5596], ["Si", 0.9993, 0.3323, 0.5604], ["C", 0.1667, 0.5, 0.5455], ["C", 0.3333, 0.8333, 0.5455], ["C", 0.1667, 1.0, 0.5455], ["C", 0.3333, 0.3333, 0.5455], ["C", 0.5, 0.6667, 0.5455], ["C", 0.5, 0.1667, 0.5455], ["C", 0.6667, 0.5, 0.5455], ["C", 0.8333, 0.8333, 0.5455], ["C", 0.6667, 1.0, 0.5455], ["C", 0.8333, 0.3333, 0.5455], ["C", 0.0, 0.6667, 0.5455], ["C", 0.0, 0.1667, 0.5455], ["Si", 0.1667, 0.5, 0.5029], ["Si", 0.3333, 0.8333, 0.5029], ["Si", 0.1667, 1.0, 0.5029], ["Si", 0.3333, 0.3333, 0.5029], ["Si", 0.5, 0.6667, 0.5029], ["Si", 0.5, 0.1667, 0.5029], ["Si", 0.6667, 0.5, 0.5029], ["Si", 0.8333, 0.8333, 0.5029], ["Si", 0.6667, 1.0, 0.5029], ["Si", 0.8333, 0.3333, 0.5029], ["Si", 0.0, 0.6667, 0.5029], ["Si", 0.0, 0.1667, 0.5029], ["C", 0.1667, 0.6667, 0.4887], ["C", 0.3333, 0.0, 0.4887], ["C", 0.1667, 0.1667, 0.4887], ["C", 0.3333, 0.5, 0.4887], ["C", 0.5, 0.8333, 0.4887], ["C", 0.5, 0.3333, 0.4887], ["C", 0.6667, 0.6667, 0.4887], ["C", 0.8333, 0.0, 0.4887], ["C", 0.6667, 0.1667, 0.4887], ["C", 0.8333, 0.5, 0.4887], ["C", 0.0, 0.8333, 0.4887], ["C", 0.0, 0.3333, 0.4887], ["Si", 0.1667, 0.6667, 0.4463], ["Si", 0.3333, 0.0, 0.4463], ["Si", 0.1667, 0.1667, 0.4463], ["Si", 0.3333, 0.5, 0.4463], ["Si", 0.5, 0.8333, 0.4463], ["Si", 0.5, 0.3333, 0.4463], ["Si", 0.6667, 0.6667, 0.4463], ["Si", 0.8333, 0.0, 0.4463], ["Si", 0.6667, 0.1667, 0.4463], ["Si", 0.8333, 0.5, 0.4463], ["Si", 0.0, 0.8333, 0.4463], ["Si", 0.0, 0.3333, 0.4463], ["C", 1.0, 0.5, 0.4323], ["C", 0.1667, 0.8333, 0.4323], ["C", 0.0, 0.0, 0.4323], ["C", 0.1667, 0.3333, 0.4323], ["C", 0.3333, 0.6667, 0.4323], ["C", 0.3333, 0.1667, 0.4323], ["C", 0.5, 0.5, 0.4323], ["C", 0.6667, 0.8333, 0.4323], ["C", 0.5, 1.0, 0.4323], ["C", 0.6667, 0.3333, 0.4323], ["C", 0.8333, 0.6667, 0.4323], ["C", 0.8333, 0.1667, 0.4323], ["Si", 1.0, 0.5, 0.3897], ["Si", 0.1667, 0.8333, 0.3897], ["Si", 0.0, 0.0, 0.3897], ["Si", 0.1667, 0.3333, 0.3897], ["Si", 0.3333, 0.6667, 0.3897], ["Si", 0.3333, 0.1667, 0.3897], ["Si", 0.5, 0.5, 0.3897], ["Si", 0.6667, 0.8333, 0.3897], ["Si", 0.5, 1.0, 0.3897], ["Si", 0.6667, 0.3333, 0.3897], ["Si", 0.8333, 0.6667, 0.3897], ["Si", 0.8333, 0.1667, 0.3897], ["C", 0.1667, 0.6667, 0.3755], ["C", 0.3333, 0.0, 0.3755], ["C", 0.1667, 0.1667, 0.3755], ["C", 0.3333, 0.5, 0.3755], ["C", 0.5, 0.8333, 0.3755], ["C", 0.5, 0.3333, 0.3755], ["C", 0.6667, 0.6667, 0.3755], ["C", 0.8333, 0.0, 0.3755], ["C", 0.6667, 0.1667, 0.3755], ["C", 0.8333, 0.5, 0.3755], ["C", 0.0, 0.8333, 0.3755], ["C", 0.0, 0.3333, 0.3755], ["H", 0.1667, 0.6667, 0.3515], ["H", 0.3333, 0.0, 0.3515], ["H", 0.1667, 0.1667, 0.3515], ["H", 0.3333, 0.5, 0.3515], ["H", 0.5, 0.8333, 0.3515], ["H", 0.5, 0.3333, 0.3515], ["H", 0.6667, 0.6667, 0.3515], ["H", 0.8333, 0.0, 0.3515], ["H", 0.6667, 0.1667, 0.3515], ["H", 0.8333, 0.5, 0.3515], ["H", 0.0, 0.8333, 0.3515], ["H", 0.0, 0.3333, 0.3515], ["Si", 0.0021, 0.503, 0.9984], ["Si", 0.167, 0.8362, 0.0001], ["Si", 0.9968, 0.9979, 0.9998], ["Si", 0.1658, 0.3331, 0.9991], ["Si", 0.3331, 0.6659, 0.9986], ["Si", 0.3315, 0.165, 0.0004], ["Si", 0.4998, 0.4993, 0.0002], ["Si", 0.6659, 0.832, 0.0008], ["Si", 0.5013, 1.0, 0.9997], ["Si", 0.6688, 0.3343, 0.0], ["Si", 0.8326, 0.6663, 0.0003], ["Si", 0.8335, 0.1665, 0.9999], ["C", 0.168, 0.6684, 0.0129], ["C", 0.3345, 0.0005, 0.0141], ["C", 0.1641, 0.1654, 0.0139], ["C", 0.3321, 0.4999, 0.0136], ["C", 0.4988, 0.8315, 0.0139], ["C", 0.4995, 0.3319, 0.0139], ["C", 0.6665, 0.6659, 0.0143], ["C", 0.8324, 0.9989, 0.0143], ["C", 0.6669, 0.1665, 0.0139], ["C", 0.8359, 0.5017, 0.014], ["C", 0.9991, 0.8333, 0.0141], ["C", 0.0007, 0.3357, 0.0133], ["Si", 0.1669, 0.6668, 0.056], ["Si", 0.3337, 0.0002, 0.0565], ["Si", 0.166, 0.1665, 0.0564], ["Si", 0.3329, 0.5001, 0.0562], ["Si", 0.4995, 0.8327, 0.0564], ["Si", 0.4998, 0.3329, 0.0564], ["Si", 0.6666, 0.6664, 0.0567], ["Si", 0.8333, 0.9999, 0.0566], ["Si", 0.6667, 0.1666, 0.0564], ["Si", 0.8342, 0.5004, 0.0564], ["Si", 0.9998, 0.8334, 0.0566], ["Si", 0.0002, 0.3341, 0.0561], ["C", 0.1667, 0.5, 0.0706], ["C", 0.3333, 0.8333, 0.0706], ["C", 0.1667, 1.0, 0.0706], ["C", 0.3333, 0.3333, 0.0706], ["C", 0.5, 0.6667, 0.0706], ["C", 0.5, 0.1667, 0.0706], ["C", 0.6667, 0.5, 0.0706], ["C", 0.8333, 0.8333, 0.0706], ["C", 0.6667, 1.0, 0.0706], ["C", 0.8333, 0.3333, 0.0706], ["C", 0.0, 0.6667, 0.0706], ["C", 0.0, 0.1667, 0.0706], ["Si", 0.1667, 0.5, 0.1132], ["Si", 0.3333, 0.8333, 0.1132], ["Si", 0.1667, 1.0, 0.1132], ["Si", 0.3333, 0.3333, 0.1132], ["Si", 0.5, 0.6667, 0.1132], ["Si", 0.5, 0.1667, 0.1132], ["Si", 0.6667, 0.5, 0.1132], ["Si", 0.8333, 0.8333, 0.1132], ["Si", 0.6667, 1.0, 0.1132], ["Si", 0.8333, 0.3333, 0.1132], ["Si", 0.0, 0.6667, 0.1132], ["Si", 0.0, 0.1667, 0.1132], ["C", 0.1667, 0.6667, 0.1274], ["C", 0.3333, 0.0, 0.1274], ["C", 0.1667, 0.1667, 0.1274], ["C", 0.3333, 0.5, 0.1274], ["C", 0.5, 0.8333, 0.1274], ["C", 0.5, 0.3333, 0.1274], ["C", 0.6667, 0.6667, 0.1274], ["C", 0.8333, 0.0, 0.1274], ["C", 0.6667, 0.1667, 0.1274], ["C", 0.8333, 0.5, 0.1274], ["C", 0.0, 0.8333, 0.1274], ["C", 0.0, 0.3333, 0.1274], ["Si", 0.1667, 0.6667, 0.1698], ["Si", 0.3333, 0.0, 0.1698], ["Si", 0.1667, 0.1667, 0.1698], ["Si", 0.3333, 0.5, 0.1698], ["Si", 0.5, 0.8333, 0.1698], ["Si", 0.5, 0.3333, 0.1698], ["Si", 0.6667, 0.6667, 0.1698], ["Si", 0.8333, 0.0, 0.1698], ["Si", 0.6667, 0.1667, 0.1698], ["Si", 0.8333, 0.5, 0.1698], ["Si", 0.0, 0.8333, 0.1698], ["Si", 0.0, 0.3333, 0.1698], ["C", 1.0, 0.5, 0.1839], ["C", 0.1667, 0.8333, 0.1839], ["C", 0.0, 0.0, 0.1839], ["C", 0.1667, 0.3333, 0.1839], ["C", 0.3333, 0.6667, 0.1839], ["C", 0.3333, 0.1667, 0.1839], ["C", 0.5, 0.5, 0.1839], ["C", 0.6667, 0.8333, 0.1839], ["C", 0.5, 1.0, 0.1839], ["C", 0.6667, 0.3333, 0.1839], ["C", 0.8333, 0.6667, 0.1839], ["C", 0.8333, 0.1667, 0.1839], ["Si", 1.0, 0.5, 0.2264], ["Si", 0.1667, 0.8333, 0.2264], ["Si", 0.0, 0.0, 0.2264], ["Si", 0.1667, 0.3333, 0.2264], ["Si", 0.3333, 0.6667, 0.2264], ["Si", 0.3333, 0.1667, 0.2264], ["Si", 0.5, 0.5, 0.2264], ["Si", 0.6667, 0.8333, 0.2264], ["Si", 0.5, 1.0, 0.2264], ["Si", 0.6667, 0.3333, 0.2264], ["Si", 0.8333, 0.6667, 0.2264], ["Si", 0.8333, 0.1667, 0.2264], ["C", 0.1667, 0.6667, 0.2406], ["C", 0.3333, 0.0, 0.2406], ["C", 0.1667, 0.1667, 0.2406], ["C", 0.3333, 0.5, 0.2406], ["C", 0.5, 0.8333, 0.2406], ["C", 0.5, 0.3333, 0.2406], ["C", 0.6667, 0.6667, 0.2406], ["C", 0.8333, 0.0, 0.2406], ["C", 0.6667, 0.1667, 0.2406], ["C", 0.8333, 0.5, 0.2406], ["C", 0.0, 0.8333, 0.2406], ["C", 0.0, 0.3333, 0.2406], ["H", 0.1667, 0.6667, 0.2647], ["H", 0.3333, 0.0, 0.2647], ["H", 0.1667, 0.1667, 0.2647], ["H", 0.3333, 0.5, 0.2647], ["H", 0.5, 0.8333, 0.2647], ["H", 0.5, 0.3333, 0.2647], ["H", 0.6667, 0.6667, 0.2647], ["H", 0.8333, 0.0, 0.2647], ["H", 0.6667, 0.1667, 0.2647], ["H", 0.8333, 0.5, 0.2647], ["H", 0.0, 0.8333, 0.2647], ["H", 0.0, 0.3333, 0.2647], ["O", 0.8428, 0.5141, 0.85], ["Zr", 0.6797, 0.6875, 0.6772], ["O", 0.5367, 0.956, 0.8346], ["Zr", 0.5009, 0.8439, 0.9346], ["O", 0.3225, 0.163, 0.6532], ["O", 0.0053, 0.3454, 0.913], ["O", 0.0969, 0.2986, 0.7688], ["Nb", 0.3414, 0.8649, 0.8049], ["O", 0.5063, 0.015, 0.6558], ["O", 0.1668, 0.5186, 0.8717], ["O", 0.8248, 0.6491, 0.6515], ["O", 0.323, 0.4792, 0.9071], ["O", 0.8165, 0.1639, 0.7458], ["O", 0.4973, 0.0814, 0.7896], ["Zr", 0.6526, 0.1159, 0.6887], ["O", 0.5775, 0.9801, 0.895], ["O", 0.8218, 0.8181, 0.7085], ["O", 0.1667, 0.3293, 0.9621], ["Zr", 0.8418, 0.9913, 0.7337], ["O", 0.1606, 0.4475, 0.7151], ["O", 0.3337, 0.668, 0.9609], ["O", 0.7232, 0.2369, 0.851], ["O", 0.5973, 0.7466, 0.9083], ["Nb", 0.4078, 0.966, 0.8751], ["O", 0.9185, 0.6892, 0.7767], ["O", 0.3028, 0.9946, 0.9074], ["Nb", 0.0366, 0.2361, 0.8221], ["O", 0.829, 0.6672, 0.963], ["O", 0.8032, 0.8037, 0.8621], ["O", 0.4951, 0.4936, 0.9639], ["O", 0.9926, 0.5126, 0.6517], ["O", 0.9696, 0.204, 0.8603], ["O", 0.0018, 0.8547, 0.9109], ["O", 0.8432, 0.1617, 0.9638], ["O", 0.8509, 0.3426, 0.7028], ["O", 0.0171, 0.6569, 0.7033], ["O", 0.1653, 0.159, 0.918], ["O", 0.5027, 0.9885, 0.9632], ["Nb", 0.6801, 0.1513, 0.8136], ["O", 0.6625, 0.7781, 0.7549], ["O", 0.3161, 0.158, 0.9633], ["O", 0.1954, 0.9737, 0.7064], ["O", 0.002, 0.7688, 0.8291], ["Nb", 0.1682, 0.9889, 0.9336], ["O", 0.5001, 0.3199, 0.9111], ["O", 0.4991, 0.6409, 0.7034], ["O", 0.2247, 0.9426, 0.7874], ["O", 0.761, 0.6056, 0.9057], ["Zr", 0.7715, 0.6652, 0.7456], ["Zr", 0.9231, 0.7101, 0.8727], ["O", 0.8071, 0.1551, 0.6556], ["Zr", 0.3094, 0.4983, 0.6809], ["Zr", 0.5492, 0.2609, 0.7603], ["O", 0.1808, 0.8279, 0.6523], ["Nb", 0.3481, 0.5061, 0.8622], ["O", 0.0623, 0.0657, 0.8169], ["O", 0.4533, 0.1453, 0.8604], ["O", 0.6741, 0.8342, 0.6516], ["O", 0.627, 0.4755, 0.7588], ["Zr", 0.9547, 0.5532, 0.8047], ["O", 0.2352, 0.3768, 0.83], ["O", 0.0094, 0.5945, 0.9019], ["Nb", 0.4866, 0.7583, 0.7385], ["O", 0.0126, 0.0061, 0.6529], ["O", 0.9887, 0.9891, 0.9621], ["O", 0.6622, 0.826, 0.9635], ["O", 0.383, 0.5519, 0.7555], ["O", 0.3334, 0.7788, 0.7146], ["O", 0.0216, 0.1402, 0.7137], ["O", 0.3266, 0.765, 0.907], ["O", 0.0087, 0.5176, 0.961], ["O", 0.834, 0.9869, 0.9099], ["Nb", 0.0393, 0.9018, 0.7965], ["O", 0.6322, 0.9411, 0.7143], ["O", 0.1772, 0.323, 0.6537], ["O", 0.1661, 0.8551, 0.9634], ["O", 0.987, 0.3949, 0.8228], ["O", 0.3509, 0.2519, 0.765], ["Zr", 0.164, 0.127, 0.6831], ["O", 0.7234, 0.3297, 0.7931], ["Zr", 0.9361, 0.3864, 0.8713], ["Zr", 0.1759, 0.562, 0.9203], ["O", 0.2713, 0.8472, 0.8473], ["O", 0.9702, 0.4739, 0.7618], ["O", 0.9414, 0.9297, 0.7641], ["O", 0.4738, 0.6972, 0.8524], ["O", 0.3127, 0.6462, 0.6527], ["Zr", 0.7885, 0.7925, 0.9299], ["O", 0.3151, 0.3251, 0.7067], ["O", 0.6854, 0.3484, 0.964], ["O", 0.4897, 0.4476, 0.8598], ["O", 0.4953, 0.5132, 0.6532], ["O", 0.5658, 0.1876, 0.7208], ["Zr", 0.6038, 0.349, 0.8733], ["O", 0.4404, 0.8186, 0.7745], ["O", 0.7606, 0.3477, 0.9011], ["O", 0.6914, 0.3466, 0.6542], ["Nb", 0.8467, 0.4911, 0.6803], ["Zr", 0.6609, 0.8643, 0.87], ["Zr", 0.9772, 0.1656, 0.9321], ["O", 0.1784, 0.6819, 0.801], ["Nb", 0.979, 0.3442, 0.7378], ["O", 0.7313, 0.5449, 0.7043], ["Zr", 0.3622, 0.346, 0.9342], ["Nb", 0.2762, 0.3575, 0.7476], ["O", 0.8253, 0.1084, 0.8058], ["Zr", 0.8271, 0.4906, 0.9346], ["Nb", 0.1962, 0.8104, 0.6939]]}, "structure_after_r2scan": {"lattice_angstrom": [[9.228, 5.328, 0.0], [-9.228, 5.328, 0.0], [0.0, 0.0, 44.478]], "sites_fractional": [["Si", 0.9998, 0.5013, 0.6151], ["Si", 0.1682, 0.8325, 0.6153], ["Si", 1.0, 0.0001, 0.6163], ["Si", 0.1659, 0.3292, 0.6162], ["Si", 0.3297, 0.6639, 0.6161], ["Si", 0.3311, 0.1655, 0.617], ["Si", 0.4977, 0.5002, 0.6162], ["Si", 0.6674, 0.8351, 0.6153], ["Si", 0.4992, 0.0017, 0.6181], ["Si", 0.6685, 0.3334, 0.6168], ["Si", 0.8327, 0.6636, 0.6145], ["Si", 0.8285, 0.1638, 0.6188], ["C", 0.1663, 0.6662, 0.6013], ["C", 0.3338, 0.0004, 0.6026], ["C", 0.1661, 0.1654, 0.6015], ["C", 0.3312, 0.498, 0.6019], ["C", 0.498, 0.8336, 0.6033], ["C", 0.5005, 0.3334, 0.6036], ["C", 0.6659, 0.6661, 0.6017], ["C", 0.8339, 0.0018, 0.6024], ["C", 0.6652, 0.1662, 0.6028], ["C", 0.8323, 0.4979, 0.6011], ["C", 0.0, 0.8323, 0.6025], ["C", 0.9983, 0.3312, 0.6038], ["Si", 0.1667, 0.6666, 0.5592], ["Si", 0.3338, 0.0003, 0.5599], ["Si", 0.1665, 0.1665, 0.5595], ["Si", 0.3328, 0.4994, 0.5596], ["Si", 0.4993, 0.8337, 0.5601], ["Si", 0.5001, 0.3332, 0.5602], ["Si", 0.6663, 0.6663, 0.5594], ["Si", 0.8337, 0.001, 0.5599], ["Si", 0.6663, 0.1664, 0.5601], ["Si", 0.8327, 0.4991, 0.5591], ["Si", 0.0001, 0.8333, 0.5596], ["Si", 0.9993, 0.3323, 0.5603], ["C", 0.1667, 0.5, 0.5455], ["C", 0.3333, 0.8333, 0.5455], ["C", 0.1667, 1.0, 0.5455], ["C", 0.3333, 0.3333, 0.5455], ["C", 0.5, 0.6667, 0.5455], ["C", 0.5, 0.1667, 0.5455], ["C", 0.6667, 0.5, 0.5455], ["C", 0.8333, 0.8333, 0.5455], ["C", 0.6667, 1.0, 0.5455], ["C", 0.8333, 0.3333, 0.5455], ["C", 0.0, 0.6667, 0.5455], ["C", 0.0, 0.1667, 0.5455], ["Si", 0.1667, 0.5, 0.5029], ["Si", 0.3333, 0.8333, 0.5029], ["Si", 0.1667, 1.0, 0.5029], ["Si", 0.3333, 0.3333, 0.5029], ["Si", 0.5, 0.6667, 0.5029], ["Si", 0.5, 0.1667, 0.5029], ["Si", 0.6667, 0.5, 0.5029], ["Si", 0.8333, 0.8333, 0.5029], ["Si", 0.6667, 1.0, 0.5029], ["Si", 0.8333, 0.3333, 0.5029], ["Si", 0.0, 0.6667, 0.5029], ["Si", 0.0, 0.1667, 0.5029], ["C", 0.1667, 0.6667, 0.4887], ["C", 0.3333, 0.0, 0.4887], ["C", 0.1667, 0.1667, 0.4887], ["C", 0.3333, 0.5, 0.4887], ["C", 0.5, 0.8333, 0.4887], ["C", 0.5, 0.3333, 0.4887], ["C", 0.6667, 0.6667, 0.4887], ["C", 0.8333, 0.0, 0.4887], ["C", 0.6667, 0.1667, 0.4887], ["C", 0.8333, 0.5, 0.4887], ["C", 0.0, 0.8333, 0.4887], ["C", 0.0, 0.3333, 0.4887], ["Si", 0.1667, 0.6667, 0.4463], ["Si", 0.3333, 0.0, 0.4463], ["Si", 0.1667, 0.1667, 0.4463], ["Si", 0.3333, 0.5, 0.4463], ["Si", 0.5, 0.8333, 0.4463], ["Si", 0.5, 0.3333, 0.4463], ["Si", 0.6667, 0.6667, 0.4463], ["Si", 0.8333, 0.0, 0.4463], ["Si", 0.6667, 0.1667, 0.4463], ["Si", 0.8333, 0.5, 0.4463], ["Si", 0.0, 0.8333, 0.4463], ["Si", 0.0, 0.3333, 0.4463], ["C", 1.0, 0.5, 0.4323], ["C", 0.1667, 0.8333, 0.4323], ["C", 0.0, 0.0, 0.4323], ["C", 0.1667, 0.3333, 0.4323], ["C", 0.3333, 0.6667, 0.4323], ["C", 0.3333, 0.1667, 0.4323], ["C", 0.5, 0.5, 0.4323], ["C", 0.6667, 0.8333, 0.4323], ["C", 0.5, 1.0, 0.4323], ["C", 0.6667, 0.3333, 0.4323], ["C", 0.8333, 0.6667, 0.4323], ["C", 0.8333, 0.1667, 0.4323], ["Si", 1.0, 0.5, 0.3897], ["Si", 0.1667, 0.8333, 0.3897], ["Si", 0.0, 0.0, 0.3897], ["Si", 0.1667, 0.3333, 0.3897], ["Si", 0.3333, 0.6667, 0.3897], ["Si", 0.3333, 0.1667, 0.3897], ["Si", 0.5, 0.5, 0.3897], ["Si", 0.6667, 0.8333, 0.3897], ["Si", 0.5, 1.0, 0.3897], ["Si", 0.6667, 0.3333, 0.3897], ["Si", 0.8333, 0.6667, 0.3897], ["Si", 0.8333, 0.1667, 0.3897], ["C", 0.1667, 0.6667, 0.3755], ["C", 0.3333, 0.0, 0.3755], ["C", 0.1667, 0.1667, 0.3755], ["C", 0.3333, 0.5, 0.3755], ["C", 0.5, 0.8333, 0.3755], ["C", 0.5, 0.3333, 0.3755], ["C", 0.6667, 0.6667, 0.3755], ["C", 0.8333, 0.0, 0.3755], ["C", 0.6667, 0.1667, 0.3755], ["C", 0.8333, 0.5, 0.3755], ["C", 0.0, 0.8333, 0.3755], ["C", 0.0, 0.3333, 0.3755], ["H", 0.1667, 0.6667, 0.3515], ["H", 0.3333, 0.0, 0.3515], ["H", 0.1667, 0.1667, 0.3515], ["H", 0.3333, 0.5, 0.3515], ["H", 0.5, 0.8333, 0.3515], ["H", 0.5, 0.3333, 0.3515], ["H", 0.6667, 0.6667, 0.3515], ["H", 0.8333, 0.0, 0.3515], ["H", 0.6667, 0.1667, 0.3515], ["H", 0.8333, 0.5, 0.3515], ["H", 0.0, 0.8333, 0.3515], ["H", 0.0, 0.3333, 0.3515], ["Si", 0.0022, 0.5029, 0.9987], ["Si", 0.1671, 0.8362, 0.0003], ["Si", 0.9971, 0.9978, 0.9999], ["Si", 0.166, 0.333, 0.9992], ["Si", 0.3332, 0.6659, 0.9987], ["Si", 0.3317, 0.1649, 0.0004], ["Si", 0.4995, 0.4991, 0.0003], ["Si", 0.6661, 0.832, 0.0008], ["Si", 0.5015, 1.0, 0.9998], ["Si", 0.6689, 0.3342, 0.9999], ["Si", 0.8325, 0.6663, 0.0003], ["Si", 0.8338, 0.1665, 1.0], ["C", 0.1682, 0.6686, 0.0129], ["C", 0.3348, 0.0005, 0.014], ["C", 0.1645, 0.1654, 0.0138], ["C", 0.3323, 0.4999, 0.0135], ["C", 0.4992, 0.8316, 0.0138], ["C", 0.4997, 0.3319, 0.0138], ["C", 0.6664, 0.6658, 0.0142], ["C", 0.8326, 0.9989, 0.0142], ["C", 0.6672, 0.1666, 0.0138], ["C", 0.8358, 0.5017, 0.014], ["C", 0.9991, 0.8331, 0.0141], ["C", 0.0008, 0.3355, 0.0133], ["Si", 0.1669, 0.6668, 0.0561], ["Si", 0.3338, 0.0002, 0.0565], ["Si", 0.1659, 0.1664, 0.0564], ["Si", 0.3328, 0.5001, 0.0562], ["Si", 0.4995, 0.8326, 0.0564], ["Si", 0.4998, 0.3327, 0.0564], ["Si", 0.6666, 0.6664, 0.0567], ["Si", 0.8333, 0.9997, 0.0566], ["Si", 0.6667, 0.1666, 0.0563], ["Si", 0.8342, 0.5004, 0.0564], ["Si", 0.9996, 0.8332, 0.0566], ["Si", 0.0002, 0.3341, 0.0561], ["C", 0.1667, 0.5, 0.0706], ["C", 0.3333, 0.8333, 0.0706], ["C", 0.1667, 1.0, 0.0706], ["C", 0.3333, 0.3333, 0.0706], ["C", 0.5, 0.6667, 0.0706], ["C", 0.5, 0.1667, 0.0706], ["C", 0.6667, 0.5, 0.0706], ["C", 0.8333, 0.8333, 0.0706], ["C", 0.6667, 1.0, 0.0706], ["C", 0.8333, 0.3333, 0.0706], ["C", 0.0, 0.6667, 0.0706], ["C", 0.0, 0.1667, 0.0706], ["Si", 0.1667, 0.5, 0.1132], ["Si", 0.3333, 0.8333, 0.1132], ["Si", 0.1667, 1.0, 0.1132], ["Si", 0.3333, 0.3333, 0.1132], ["Si", 0.5, 0.6667, 0.1132], ["Si", 0.5, 0.1667, 0.1132], ["Si", 0.6667, 0.5, 0.1132], ["Si", 0.8333, 0.8333, 0.1132], ["Si", 0.6667, 1.0, 0.1132], ["Si", 0.8333, 0.3333, 0.1132], ["Si", 0.0, 0.6667, 0.1132], ["Si", 0.0, 0.1667, 0.1132], ["C", 0.1667, 0.6667, 0.1274], ["C", 0.3333, 0.0, 0.1274], ["C", 0.1667, 0.1667, 0.1274], ["C", 0.3333, 0.5, 0.1274], ["C", 0.5, 0.8333, 0.1274], ["C", 0.5, 0.3333, 0.1274], ["C", 0.6667, 0.6667, 0.1274], ["C", 0.8333, 0.0, 0.1274], ["C", 0.6667, 0.1667, 0.1274], ["C", 0.8333, 0.5, 0.1274], ["C", 0.0, 0.8333, 0.1274], ["C", 0.0, 0.3333, 0.1274], ["Si", 0.1667, 0.6667, 0.1698], ["Si", 0.3333, 0.0, 0.1698], ["Si", 0.1667, 0.1667, 0.1698], ["Si", 0.3333, 0.5, 0.1698], ["Si", 0.5, 0.8333, 0.1698], ["Si", 0.5, 0.3333, 0.1698], ["Si", 0.6667, 0.6667, 0.1698], ["Si", 0.8333, 0.0, 0.1698], ["Si", 0.6667, 0.1667, 0.1698], ["Si", 0.8333, 0.5, 0.1698], ["Si", 0.0, 0.8333, 0.1698], ["Si", 0.0, 0.3333, 0.1698], ["C", 1.0, 0.5, 0.1839], ["C", 0.1667, 0.8333, 0.1839], ["C", 0.0, 0.0, 0.1839], ["C", 0.1667, 0.3333, 0.1839], ["C", 0.3333, 0.6667, 0.1839], ["C", 0.3333, 0.1667, 0.1839], ["C", 0.5, 0.5, 0.1839], ["C", 0.6667, 0.8333, 0.1839], ["C", 0.5, 1.0, 0.1839], ["C", 0.6667, 0.3333, 0.1839], ["C", 0.8333, 0.6667, 0.1839], ["C", 0.8333, 0.1667, 0.1839], ["Si", 1.0, 0.5, 0.2264], ["Si", 0.1667, 0.8333, 0.2264], ["Si", 0.0, 0.0, 0.2264], ["Si", 0.1667, 0.3333, 0.2264], ["Si", 0.3333, 0.6667, 0.2264], ["Si", 0.3333, 0.1667, 0.2264], ["Si", 0.5, 0.5, 0.2264], ["Si", 0.6667, 0.8333, 0.2264], ["Si", 0.5, 1.0, 0.2264], ["Si", 0.6667, 0.3333, 0.2264], ["Si", 0.8333, 0.6667, 0.2264], ["Si", 0.8333, 0.1667, 0.2264], ["C", 0.1667, 0.6667, 0.2406], ["C", 0.3333, 0.0, 0.2406], ["C", 0.1667, 0.1667, 0.2406], ["C", 0.3333, 0.5, 0.2406], ["C", 0.5, 0.8333, 0.2406], ["C", 0.5, 0.3333, 0.2406], ["C", 0.6667, 0.6667, 0.2406], ["C", 0.8333, 0.0, 0.2406], ["C", 0.6667, 0.1667, 0.2406], ["C", 0.8333, 0.5, 0.2406], ["C", 0.0, 0.8333, 0.2406], ["C", 0.0, 0.3333, 0.2406], ["H", 0.1667, 0.6667, 0.2647], ["H", 0.3333, 0.0, 0.2647], ["H", 0.1667, 0.1667, 0.2647], ["H", 0.3333, 0.5, 0.2647], ["H", 0.5, 0.8333, 0.2647], ["H", 0.5, 0.3333, 0.2647], ["H", 0.6667, 0.6667, 0.2647], ["H", 0.8333, 0.0, 0.2647], ["H", 0.6667, 0.1667, 0.2647], ["H", 0.8333, 0.5, 0.2647], ["H", 0.0, 0.8333, 0.2647], ["H", 0.0, 0.3333, 0.2647], ["O", 0.8506, 0.5175, 0.8498], ["Zr", 0.6791, 0.6879, 0.6772], ["O", 0.538, 0.9575, 0.8348], ["Zr", 0.5024, 0.8443, 0.9351], ["O", 0.3194, 0.1624, 0.6533], ["O", 0.0078, 0.3472, 0.9131], ["O", 0.1008, 0.298, 0.7686], ["Nb", 0.3455, 0.8677, 0.8049], ["O", 0.5036, 0.0139, 0.6554], ["O", 0.1689, 0.5208, 0.8715], ["O", 0.8225, 0.6468, 0.6516], ["O", 0.323, 0.4808, 0.9071], ["O", 0.8182, 0.1653, 0.7477], ["O", 0.5004, 0.0865, 0.7906], ["Zr", 0.6516, 0.1191, 0.6872], ["O", 0.5782, 0.9799, 0.8952], ["O", 0.8205, 0.8192, 0.7084], ["O", 0.1672, 0.3293, 0.9621], ["Zr", 0.8407, 0.9933, 0.7339], ["O", 0.1632, 0.4493, 0.7154], ["O", 0.3342, 0.6685, 0.9609], ["O", 0.7266, 0.2388, 0.8512], ["O", 0.5976, 0.7463, 0.9081], ["Nb", 0.4083, 0.9667, 0.8758], ["O", 0.9232, 0.689, 0.7762], ["O", 0.3041, 0.9965, 0.9081], ["Nb", 0.0396, 0.2363, 0.8224], ["O", 0.8288, 0.6669, 0.9629], ["O", 0.8046, 0.8049, 0.8627], ["O", 0.4939, 0.4927, 0.9638], ["O", 0.9911, 0.5128, 0.6517], ["O", 0.9751, 0.2058, 0.8607], ["O", 0.0023, 0.8548, 0.9111], ["O", 0.8439, 0.1621, 0.9637], ["O", 0.8535, 0.3446, 0.703], ["O", 0.0178, 0.6578, 0.703], ["O", 0.1653, 0.1594, 0.9179], ["O", 0.5029, 0.9882, 0.9632], ["Nb", 0.6836, 0.1539, 0.8139], ["O", 0.6626, 0.7827, 0.7549], ["O", 0.3162, 0.158, 0.9632], ["O", 0.1908, 0.9741, 0.7063], ["O", 0.0012, 0.7739, 0.8289], ["Nb", 0.1681, 0.9893, 0.9342], ["O", 0.5011, 0.3198, 0.9118], ["O", 0.4986, 0.6432, 0.7035], ["O", 0.2275, 0.9421, 0.7864], ["O", 0.7623, 0.6049, 0.9053], ["Zr", 0.7752, 0.6701, 0.7457], ["Zr", 0.9265, 0.7131, 0.8727], ["O", 0.8064, 0.1549, 0.6553], ["Zr", 0.3089, 0.4983, 0.6806], ["Zr", 0.5531, 0.2652, 0.7604], ["O", 0.179, 0.8282, 0.6523], ["Nb", 0.3488, 0.5077, 0.8622], ["O", 0.0655, 0.0679, 0.8156], ["O", 0.4575, 0.1476, 0.8613], ["O", 0.6741, 0.8336, 0.6517], ["O", 0.6311, 0.4801, 0.7592], ["Zr", 0.9567, 0.552, 0.8043], ["O", 0.2385, 0.3784, 0.8298], ["O", 0.0117, 0.5956, 0.9021], ["Nb", 0.4877, 0.7625, 0.7378], ["O", 0.0105, 0.0062, 0.6528], ["O", 0.9905, 0.9903, 0.962], ["O", 0.6628, 0.8257, 0.9634], ["O", 0.3869, 0.5583, 0.7558], ["O", 0.3359, 0.7845, 0.7143], ["O", 0.0142, 0.1435, 0.7126], ["O", 0.3275, 0.7664, 0.9071], ["O", 0.0087, 0.5173, 0.9612], ["O", 0.834, 0.9868, 0.9103], ["Nb", 0.0428, 0.9024, 0.7959], ["O", 0.6336, 0.9457, 0.714], ["O", 0.1765, 0.3233, 0.6537], ["O", 0.1662, 0.8552, 0.9635], ["O", 0.9898, 0.3944, 0.8224], ["O", 0.3565, 0.2575, 0.766], ["Zr", 0.1614, 0.1287, 0.6826], ["O", 0.7268, 0.332, 0.7933], ["Zr", 0.9396, 0.3896, 0.8714], ["Zr", 0.1769, 0.5634, 0.9208], ["O", 0.2729, 0.8536, 0.8474], ["O", 0.975, 0.4737, 0.7619], ["O", 0.9412, 0.9251, 0.7632], ["O", 0.4754, 0.6984, 0.8521], ["O", 0.3119, 0.6457, 0.6528], ["Zr", 0.7882, 0.7916, 0.9298], ["O", 0.3132, 0.3248, 0.7074], ["O", 0.6857, 0.3487, 0.9638], ["O", 0.4894, 0.4491, 0.8607], ["O", 0.4945, 0.5137, 0.6534], ["O", 0.5696, 0.192, 0.7208], ["Zr", 0.6054, 0.3518, 0.8742], ["O", 0.4424, 0.8231, 0.7743], ["O", 0.7643, 0.3509, 0.9011], ["O", 0.6902, 0.3436, 0.6546], ["Nb", 0.8466, 0.4917, 0.6802], ["Zr", 0.6621, 0.8655, 0.8698], ["Zr", 0.9777, 0.1664, 0.9323], ["O", 0.1812, 0.6851, 0.802], ["Nb", 0.9802, 0.3429, 0.7374], ["O", 0.7327, 0.5463, 0.7046], ["Zr", 0.361, 0.3465, 0.9344], ["Nb", 0.2821, 0.3629, 0.7483], ["O", 0.8271, 0.1076, 0.8069], ["Zr", 0.8285, 0.4915, 0.9351], ["Nb", 0.196, 0.8134, 0.6936]]}, "definitions": "The barrier for holes is the channel's valence edge less the insulator's, and that for electrons is the insulator's conduction edge less the channel's. By our own rule, the glass's valence edge passes over one filled level for every 20 anions, which in oxides usually puts it 0.2 to 0.7 eV under the highest, and with nitrogen can put it further. Its conduction edge passes over up to as many empty levels that are spread over fewer than ten atoms.", "run_times": ["r²SCAN and HSE06 on the channel's crystal (8 atoms): 8 s on 16 vCPUs (Intel Xeon).", "melt, quench and vibrations of the glass with PET-MAD, 6 runs (96 atoms): 1,374 to 2,342 s each on 4 vCPUs (AMD EPYC).", "r²SCAN relaxation of the glass in the DFT code, 6 runs (96 atoms): 196 to 757 s each on 16 vCPUs (Intel Xeon).", "levels of the glass in the DFT code, once with HSE06 and twice with dielectric-dependent PBE0, 6 runs (96 atoms): 239 to 352 s each on 16 vCPUs (AMD EPYC, Intel Xeon).", "melt and quench of the insulator on the channel with PET-MAD, 10 runs (276 atoms): 1,049 to 2,522 s each on 16 vCPUs (AMD EPYC, Intel Xeon).", "r²SCAN relaxation of the stack in the DFT code, 10 runs (372 atoms): 208 to 604 s each on 16 vCPUs (Intel Xeon)."]}